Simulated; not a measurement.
{"formula": "Y3RhIn3Ge2", "space_group": "P-62m", "property": "optical response and colour of a metal", "method": {"name": "r²SCAN", "program": "dft", "known_error": "In our tests on 21 metals, its reflectance near 633 nm missed the measured one by 4 percentage points in the median, but by 19 to 28 in copper, TiN and AuAl₂, and in an earlier test by 38 in VN."}, "notes": ["The spectrum is that of independent particles, without local fields or spin–orbit coupling. The free electrons' damping isn't calculated, but taken as 0.1 eV. The transitions between bands are smeared by 0.1 eV, and their lifetimes, which would smooth peaks and dips, are left out.", "A reflectance is a flat surface's at normal incidence, and the colour is that of its mirror reflection in daylight. They and ε are means over polarisations. The film is free-standing and has that mean ε, and the sunlight is AM1.5G. The sphere is far smaller than the wavelength, and a value for a range is a mean over photon energy. The dip is the lowest clear local minimum from 390 to 750 nm, and its place is only rough.", "The lowest plasmon is taken as the first energy at which ε₁ rises through zero with an ε₂ under 2, or under 5 if that zero is sharp. The strongest peak of energy loss can lie far higher. Over 8 eV ε₁ often grazes zero, so the plasmon can be many eV wide, and another zero could have counted. Its energy hasn't been tested against measurement."], "structure": {"cell": {"a": 7.268, "c": 4.306}, "sites": [["Y", "3f", 0.4066, 0, 0], ["Rh", "1a", 0, 0, 0], ["In", "3g", 0.7576, 0, 0.5], ["Ge", "2d", "1/3", "2/3", 0.5]], "relaxed_in": "r²SCAN", "starting_structure": "a calculated one from the Open Quantum Materials Database"}, "values": {"unscreened_plasma_energy_of_free_electrons_eV": 2.79, "least_unscreened_plasma_energy_over_polarisations_eV": 2.66, "polarisation_of_plasmon_and_onset": "along c", "lowest_plasmon_eV": 13.83, "interband_onset_eV": null, "reflectance_percent": {"450 nm": 55, "550 nm": 48, "633 nm": 51, "650 nm": 50}, "permittivity_at_633_nm": {"ε1": 11, "ε2": 21}, "dip_in_reflectance": {"wavelength_nm": 410, "reflectance_percent": 47}, "interband_ε2": {"0.5 eV": 18, "0.75 eV": 6.3, "1 eV": 10, "1.25 eV": 19, "1.5 eV": 22, "2 eV": 21, "3 eV": 16, "5 eV": 7.7}, "colour_CIELAB": {"L*": 76, "a*": 2, "b*": -3, "C*": 4}, "sunlight_absorbed_by_an_opaque_piece_percent": 50, "daylight_through_a_10_nm_film_percent": 20, "width_of_hyperbolic_range_eV": 0.0, "absorption_of_a_small_sphere_in_water_um2_per_um3": {"400 to 700 nm": 11, "700 to 1350 nm": 3.0}, "mean_interband_ε2_from_800_to_2500_nm": 14}, "ground_state": {"method": "r²SCAN", "program": "dft", "energy_above_hull_meV_per_atom": 0, "magnetic_order": "none"}, "notes_on_the_results": {"notes": ["The free electrons' plasma energy is 2.79 eV (2.7 across c and 3.0 along c). The plasmon is given for light polarised along c, where the crystal conducts best. That polarisation's ε₁ first rises through zero at 0.67 eV, but with an ε₂ of 5.6 that is too damped to count as a plasmon. The lowest zero that is sharp, or has little loss, is the plasmon at 13.83 eV.", "Up to 8 eV, the mean ε₂ of the transitions between bands has local peaks of 26 at 1.6 eV and 25 at 2.6 eV. For light polarised along c, the ε₂ of the transitions between bands is already over 1 at 0.3 eV, the lowest energy that is looked at, so no onset is given. A clear window, in which it stays under 1 just above the plasmon, is looked for only where the plasmon lies under 5 eV.", "At 633 nm, depending on the polarisation, it reflects 50% across c and 53% along c, a contrast of 3 points.", "Between 0.5 and 5 eV, a small sphere of it in water absorbs with its most prominent peak at 0.65 eV, where its cross-section for each volume is 6.7 μm² per μm³ and ε is −2.2 + 5.9i for the polarisation that absorbs most. By 5 eV that cross-section has risen further, to 66. The sphere's plasmon needs ε₁ near −3.5 and a small ε₂.", "From 3.21 eV to 3.72 eV, ε₁ is negative for one polarisation and positive for another, and that is the widest of several such stretches. But to count as hyperbolic it has to be larger in size than ε₂ in both, and no such range is 0.05 eV wide. Within that stretch it comes nearest at 3.48 eV, where ε is −3.7 + 18i across c and 5.5 + 18i along c."]}, "run_times": {"this_property": ["r²SCAN single point with independent-particle optics (9 atoms, 360 k-points, 137 bands, k·p interpolation between the k-points): 95 s on 4 vCPUs (AMD EPYC)."]}}